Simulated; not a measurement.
{"formula": "AgI", "space_group": "P6_3mc", "property": "relaxed structure and ground state", "method": {"name": "optB86b-vdW", "program": "VASP 6.6.1", "in_general": "The crystal is relaxed with density functional theory in VASP, a plane-wave PAW code, using optB86b-vdW, a nonlocal van der Waals functional, with spin. DFT starts from a learned potential's guess (PET-MAD or PET-OMat) where that lies near the starting structure, and from the starting structure too where the guess goes far. A few collinear magnetic orders are tried wherever a moment survives, and the relaxation keeps the starting symmetry unless such an order lowers it. All this is at 0 K, for perfectly ordered crystals, without zero-point energy, spin–orbit coupling or a Hubbard U. VASP gives the energies, forces and stresses, and our own optimiser moves the atoms and the cell, with the stress corrected for the finite cutoff.", "caveats": ["Spin–orbit coupling, which is left out, may narrow this gap. In our tests on 207 iodides, pooled over methods from PBE and r²SCAN to hybrids and G₀W₀, it took 0.2 eV off the gap in the median, and up to 0.5."]}, "values": {"volume_Å3_per_atom": 34.88, "density_g_per_cm3": 5.59, "formation_energy_eV_per_atom": -0.163, "band_gap_eV": 1.25, "least_direct_gap_eV": 1.25, "magnetic_order": "none"}, "structure": {"cell": {"a": 4.615, "c": 7.564}, "sites": [["Ag", "2b", "1/3", "2/3", 0], ["I", "2b", "1/3", "2/3", 0.3733]], "relaxed_in": "optB86b-vdW", "starting_structure": "a measured one from the Crystallography Open Database", "before_relaxation": {"space_group": "P6_3mc", "cell": {"a": 4.59, "c": 7.52}, "sites": [["Ag", "2b", "1/3", "2/3", 0], ["I", "2b", "1/3", "2/3", 0.37]]}}, "measured": ["Measured at an unlisted temperature: a = 4.590 Å and c = 7.520 Å (Helmholz, The Journal of Chemical Physics, 1935; COD 1011025). Cells that old were often given in kX units, and so may be 0.2% too short. The relaxed volume is 1.7% larger. In the measured cell, the relaxed fractional coordinates put every atom within 0.02 Å of its measured place."], "notes_on_the_results": {"notes": ["Relaxed AgI: space group P6_3mc, 4 atoms in the primitive cell, 34.88 Å³ per atom, 5.59 g/cm³", "Neighbours: Ag has 4 I (1 at 2.82 and 3 at 2.83 Å) [AgI₄ tetrahedron]. I has 4 Ag (1 at 2.82 and 3 at 2.83 Å).", "Formation energy: −0.163 eV per atom, from fcc Ag (space group Fm-3m) and solid I₂ (space group Cmce).", "Magnetism: no moments. No lower state came from starting with parallel or opposed spins.", "Band gap (optB86b-vdW): 1.25 eV, direct, at Γ. Spin–orbit coupling, which is left out, may narrow this gap. In our tests on 207 iodides, pooled over methods from PBE and r²SCAN to hybrids and G₀W₀, it took 0.2 eV off the gap in the median, and up to 0.5."]}, "run_times": {"this_calculation": ["The learned potential PET-MAD, first guess at the structure, which DFT may not use (4 atoms): 11 s on 4 vCPUs (AMD EPYC).", "VASP, optB86b-vdW single point, 4 runs (4 atoms): from 20 s (48 k-points, spin-polarised, light settings) to 47 s (196 k-points) on 16 vCPUs, summing to 2.0 min.", "The learned potential PET-OMat, finite-difference Hessian to precondition DFT's relaxation (4 atoms): 8 s on 4 vCPUs (Intel Xeon).", "VASP, optB86b-vdW relaxation (4 atoms, 48 k-points, 4 steps): 64 s on 16 vCPUs (AMD EPYC).", "VASP, optB86b-vdW single point with band energies (4 atoms, 75 k-points, bands at 63 k-points): 45 s on 16 vCPUs (AMD EPYC).", "Together these used 63 vCPU-minutes."]}}